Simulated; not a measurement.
{"formula": "Ta4Ga2N", "space_group": "Pbam", "property": "orbital make-up of the electronic states", "method": {"name": "r²SCAN, with Löwdin's projections of the states", "program": "our DFT code", "known_error": "In our tests on 61 crystals, our DFT code and VASP agreed within 0.05 eV on a centre and 1 point on a share nine times in ten, but another choice of orbitals often changes a share by 10 to 60% of itself, and typically moves a centre by 0.1 eV, or by 0.3 for an early metal's d and 0.7 for a metal's p."}, "notes": ["Our DFT code projects the states on free atoms' orbitals, made orthogonal by Löwdin's method, and our own script averages over energy, so counts and shares are approximate.", "A shell's centre is the mean energy of the middle 80% of its filled states, over all its element's atoms, and its marks are the means around their 10% and 90% points. Its count includes its share of the bonds, so a formally empty shell has one too.", "What a shell has below the lowest energy that is counted, as in the 2s bands of N, O and F, is left out, so its count can be short.", "Energies are from the Fermi level, and states are counted down to −12 eV, or −17 for Ga 4s. A shell may have gaps between its marks, so its centre is a mean and needn't be a level. Weight in a distant band can pull a mark far out, and the centre too.", "Densities of states are of both spins, and are converged to about 5%, except beside narrow peaks and in dips. Those at the Fermi level are averaged over about 0.1 eV, so beside a steep edge they take in its tail.", "The rest of the states lies in shells that aren't named, such as most elements' outer s, or in no orbital, as between the atoms. Most metals' empty p shells aren't projected on, so their neighbours' counts and shares take in part of that weight.", "These states are calculated without spin–orbit coupling, which would split Ta 5d."], "structure": {"cell": {"a": 7.206, "b": 9.857, "c": 3.04}, "sites": [["Ta", "4g", 0.1818, 0.08, 0], ["Ta", "4h", 0.1389, 0.8024, 0.5], ["Ga", "4g", 0.0621, 0.3734, 0], ["N", "2b", 0, 0, 0.5]], "relaxed_in": "r²SCAN", "starting_structure": "a calculated one from the Alexandria database"}, "values": {"filled_shells": {"Ta 5d": {"electrons_per_atom": 3.8, "centre_eV": -2.55, "lower_mark_eV": -6.7, "upper_mark_eV": -0.7}, "Ga 4s": {"electrons_per_atom": 1.1, "centre_eV": -7.02, "lower_mark_eV": -9.4, "upper_mark_eV": -2.8}, "Ga 4p": {"electrons_per_atom": 2.3, "centre_eV": -3.27, "lower_mark_eV": -7.1, "upper_mark_eV": -1.2}, "N 2p": {"electrons_per_atom": 4.0, "centre_eV": -6.62, "lower_mark_eV": -7.8, "upper_mark_eV": -3.9}}, "states_at_the_fermi_level_per_eV_per_atom": 0.32, "mean_states_per_eV_per_atom_in_ranges_from_the_fermi_level": {"−1.5 to 0 eV": 0.59, "−0.3 to 0 eV": 0.34, "0 to 0.3 eV": 0.33, "0 to 1.5 eV": 0.44}, "shares_at_the_fermi_level_percent": {"Ta 5d": 83, "Ga 4p": 8, "N 2p": 3, "Ga 4s": 1, "the rest": 6}, "states_at_the_fermi_level_per_eV_per_atom_of_its_element": {"Ta 5d": 0.47, "Ga 4s": 0.008, "Ga 4p": 0.092, "N 2p": 0.059}}, "ground_state": {"method": "r²SCAN", "program": "our DFT code", "energy_above_hull_meV_per_atom": 112, "magnetic_order": "none"}, "notes_on_the_results": {"notes": ["Within 1.5 eV of the Fermi level the density of states, per eV and atom and averaged over about 0.1 eV, is highest (1.01) at −0.90 eV. Within 1.5 eV of the Fermi level it is lowest (0.32) at +0.05 eV."]}, "run_times": {"this_property": ["Our DFT code, r²SCAN single point with density of states (14 atoms, 240 k-points, 1,386-point k-mesh for the density of states): 38 s on 16 vCPUs (AMD EPYC)."]}}